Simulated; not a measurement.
{"fragment": "B", "formula": "B", "face": "RhAl(110)", "about": "Part of a survey of atoms and small clusters of C, B, Si and P, some with N or O, which a precursor or co-reactant might leave in the thermal atomic layer deposition of RhAl on itself. The slab was cut from the crystal at rev-vdW-DF2's lattice (a = 2.990 Å), and is 6.4 Å thick, with its lowest 50% of atoms held and Al and Rh outermost. In rev-vdW-DF2 it had the lowest surface energy of 8 endings of 5 low-index faces that aren't polar, each in its smallest cell, at chemical potentials midway between those of the film's equilibria with its two neighbouring solids. In rev-vdW-DF2's tests of this slab with Cl, CO and an adatom, a finer k-mesh than the energies' moved an energy of adsorption by up to 0.04 eV (2.3%), a wider cell (where the site was the same) by 0.009 eV (0.5%), and more held layers by 0.06 eV (3.7%), where the percentages are of those energies' mean size.", "method": "Plane-wave PAW DFT. rev-vdW-DF2 made the structures and vibrations, from starts that learned potentials proposed, and r²SCAN+rVV10, optB88-vdW and RPBE are single points on those structures. optB88-vdW is close kin to rev-vdW-DF2, so their agreement shows little, and RPBE has no dispersion, so it binds large fragments too weakly. A star marks what is adsorbed. Each fragment is alone in its cell on a clean face, where a film that grows is crowded and rough. Energies are electronic, with no zero-point energy unless they say so. The slab is Al32Rh32, with its lowest 32 atoms held, in a cell of 1.01 nm² by 20 Å, with a dipole correction. Its k-mesh is 2×2 shifted for structures and 3×3 for energies, which are extrapolated from a Gaussian smearing of 0.2 eV. Each energy had a search for lower electronic states. rev-vdW-DF2's also tested for a magnet, and the other methods have spin only where it found one. Free molecules and solids were relaxed in rev-vdW-DF2 too, in cells and meshes of their own, and each method has one cutoff for them and the slab. Atoms count as bonded within 1.22 times the sum of their covalent radii plus 0.1 Å, and hollows of different stacking aren't told apart. Wavenumbers are with the slab held still, so by the reduced mass the stretch of a bond to one of its atoms is too low, by up to about half where that atom is much the lighter.", "search": "The learned potential PET-MAD relaxed 32 starts, which were made by docking it at random sites. Another learned potential relaxed 48 more starts. DFT relaxed 2 of the proposed structures.", "known_errors": ["Against 9 binding energies of H, O and small molecules on Ru, Rh and Ir, derived from measurements, the mean absolute error was 0.33 eV (29% of the mean size) in rev-vdW-DF2, 0.49 (43%) in r²SCAN+rVV10, 0.33 (29%) in optB88-vdW and 0.29 (25%) in RPBE. In rev-vdW-DF2, all of them were too strong. RPBE's error is mostly that of NH₃ and two alkanes, which it binds too weakly or not at all. In rev-vdW-DF2, 7 differences between them of over 0.2 eV (0.61 on average) were 25% off, and 100% had the right sign. So rev-vdW-DF2 missed our pass mark (0.2 eV and 25%, with differences under 50% off and 85% right in sign). Trends between faces are barely tested. No measured case had a halogen, a precursor or a large ligand, or was on Mo or a compound.", "No measured case had B, Si, P, a bare cluster or a C–C scission, and the error in an energy of formation grows with each atom.", "A random 75 early fragments were searched again, about three times as hard and from another seed. In rev-vdW-DF2 that found a state over 0.1 eV lower (3% of a mean formation energy) in 6 of them, by at most 0.8 eV. The larger ones among them had had about 50 to 65 starts on PET-MAD, where later ones have 112."], "formation_energy_eV": {"reaction": "BH3(g) → B* + 1.5 H2(g)", "rev-vdW-DF2": -0.55, "r²SCAN+rVV10": -0.61, "optB88-vdW": -0.39, "RPBE": -0.3, "range": "0.31 eV, 67% of their mean size (0.22 eV without RPBE)", "signs": "agree"}, "in_rev-vdW-DF2": {"bonded": "B to 2 Al and 2 Rh", "bonds_to_the_slab_Å": {"B1–Rh(s)": [1.93, 1.93], "B1–Al(s)": [2.49, 2.49]}, "bader_charge_e": -0.04, "work_function_eV": {"clean": 5.05, "with_it": 5.07}, "d_band_centre_of_the_bonded_atoms_when_clean_eV": -1.61, "largest_move_of_a_slab_atom_Å": 0.1, "wavenumbers_cm-1": "243 544 596", "poses_and_their_eV_above_it_on_the_structures_mesh": [["B to 2 Al and 2 Rh", 0.0], ["B to 2 Al and 2 Rh", 0.64]], "structure_Å": "B1 0.00 0.00 1.15; Al(s) -1.81 1.28 0.01; Al(s) 1.81 -1.28 0.01; Rh(s) -0.84 -1.20 -0.10; Rh(s) 0.85 1.20 -0.10"}, "run_times": ["a search for a fragment's poses with the learned potential PET-MAD (65 atoms): 39 s on 16 vCPUs (AMD EPYC).", "relaxations with a learned potential, and not DFT (65 atoms): 8 s on one shared H100.", "rev-vdW-DF2 relaxation of a slab, 3 runs (64 to 65 atoms): 21 to 35 s each on 16 vCPUs (AMD EPYC).", "rev-vdW-DF2 single point on a slab, with a search for lower electronic states, 3 runs (64 to 65 atoms): 17 to 383 s each on 16 vCPUs (AMD EPYC, Intel Xeon).", "r²SCAN+rVV10 single point on a slab, with a search for lower electronic states, 2 runs (64 to 65 atoms): 75 to 99 s each on 16 vCPUs (AMD EPYC, Intel Xeon).", "optB88-vdW single point on a slab, with a search for lower electronic states, 2 runs (64 to 65 atoms): 27 to 53 s each on 16 vCPUs (AMD EPYC, Intel Xeon).", "RPBE single point on a slab, with a search for lower electronic states, 2 runs (64 to 65 atoms): 19 to 27 s each on 16 vCPUs (AMD EPYC, Intel Xeon).", "rev-vdW-DF2 force constants of an adsorbate by finite differences in the DFT code (65 atoms): 52 s on 16 vCPUs (Intel Xeon)."]}